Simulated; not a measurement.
{"property": "hyperfine couplings of a paramagnetic defect, as ESR and ENDOR would see them", "host": "monoclinic HfO₂", "formula": "HfO2", "defect": "Tc on a site of Hf", "symbol": "Tc_Hf", "charge": 1, "spin_S": "1", "method": "Every coupling is calculated by DFT, and not measured, in the plane-wave PAW program VASP 6.6.1 (a patched build), with the tensors as in Szász, Hornos, Marsman and Gali (Phys. Rev. B 88, 075202). Each is under its method's name: the screened hybrid HSE06; DD-PBE0, an unscreened hybrid with a share of 1/ε∞ = 0.22 of exact exchange (with ε∞ from r²SCAN in our DFT code); the meta-GGA r²SCAN; or the GGA PBEsol. With less exact exchange a trapped carrier tends to spread further. The cell has 144 sites, on r²SCAN's lattice from our DFT code, with the Γ point alone, a cutoff of 400 eV and the PAW files Hf_sv, O and Tc_sv_GW. The starting structure and the spin came from an earlier search over sites, shapes and spins, in r²SCAN and HSE06 in our DFT code. HSE06 relaxed it at that spin, aiming at forces under 0.05 eV/Å. Each method was then made self-consistent at that one structure and spin, from HSE06's orbitals. The contact term includes VASP's perturbative term for the core's polarisation at O and Tc, which VASP finds with a GGA's potential in every method. It leaves out the frozen core's polarisation at Hf. No quadrupole coupling is given for Hf, as the field gradient there depends too much on the PAW file or on spin–orbit coupling. No zero-field splitting is given, since this method can't give one for spins on heavier atoms or on separate anions. The calculation is scalar-relativistic, with no spin–orbit coupling, and so has no g shift and no orbital term. It has no vibrations either. Nuclear spins, moments and abundances are from EasySpin's table, after Stone (IAEA INDC(NDS)-0658 and 0650).", "lab_check": "For transition-metal guests' own nuclei, the method missed its check against 28 measured couplings: HSE06's median error in a coupling's size was 39%, with 8 within 30%. DD-PBE0's was 39%, r²SCAN's 51% and PBEsol's 48%. Even the 16 d³ and d⁵ ions of V to Fe, which have little orbital moment, were all too small in size in HSE06, by 30 to 57%. The 5 d⁷ and d⁸ ions of Co, Ni and Cu, whose orbital term is left out, were all too large, by 15 to 216%. For nuclei other than transition-metal guests' own, the method passed its check against 73 measured couplings of 45 centres: HSE06's median error in a coupling's size was 7%, with 65 within 30%. DD-PBE0's was 7%, r²SCAN's 10% and PBEsol's 19%. HSE06's median error in 16 measured quadrupole couplings' sizes was 8%, and 58 of 71 centres had the point group of their source's model. Signs weren't checked, and many of the measured values were read from abstracts or from others' tables. Another 8 measured centres have no finished calculation.", "known_error": "In tests in HSE06 on a few centres, the largest coupling of the atom with the most spin changed by up to 7% in a cell twice as large (5 centres, in SiC, AlN, Si₃N₄ and HfO₂), by up to 3% with a higher cutoff and finer grids (9 centres), and by under 1% when relaxed further (10). In the first two of those tests, weaker couplings changed by up to 11% and 6%. All of those were at the Γ point. For five more centres in smaller cells of InGaZnO₄, In₂O₃ and ZnO, three of them at a mean-value point, the higher cutoff and finer grids changed none by over 4%. In narrower gaps the spin reaches further, and the errors are larger: for Se⁺ in Si, in PBEsol, 512 sites on a mesh changed the nearest Si's coupling by about 20%, and a weaker one by over a factor of two. Each PAW file was tested on a few small radicals or free ions, against all-electron X2C in PySCF in the same functional, with the coupling's operator by our own code. Each isotope below has VASP's error in a for the worst test with s-like spin, and for the worst with pure p or d spin, whose a comes from polarisation alone, where there was such a test. Those errors are percentages of the all-electron HSE06 value, and a positive one lies on the side away from zero. With p or d spin, much of r²SCAN's and PBEsol's difference from HSE06 in a is this error in the core's treatment, so b and the atoms' spins compare the functionals more fairly. The field gradients weren't tested in that way. Quadrupole couplings of B, Zn, Ga, Ge and In may be somewhat off. Searching 47 defects again, with three times the random moves, found a state that was over 0.1 eV lower at 5 of their 154 stable charges (3%), all in oxides.", "definitions": "Couplings are for H = S·A·I, with the state's whole spin S, and include the sign of the isotope's magnetic moment. The isotropic part a is the contact term. The axial part b is half of the dipolar principal value of largest size, so an axial tensor has a + 2b along its axis and a − b across it. At g = 2, 28.0 MHz splits a line by 1 mT. Vzz is the electric field gradient's principal value of largest size, and η is |Vxx − Vyy|/|Vzz|. In the methods other than HSE06, b and Vzz are from the principal values whose axes lie nearest to HSE06's. An atom's spin is the net spin, in electrons, of all the space that is nearer to it than to any other atom, so a vacancy's is shared among its neighbours. The parts by angular momentum are those within its PAW sphere, which misses much of a diffuse orbital and can take in some of a neighbour's. Places are in Å from the defect's middle. They and the axes are in the Cartesian frame of the primitive cell below. A small v is a vacancy.", "notes": ["Spin lies in the d shell of Tc. Except in high-spin d⁵ and octahedral d³, the missing orbital term can change its couplings by up to a factor of three, or even their sign."], "structure_in_HSE06": {"in_words": "One Tc lies on a 7-fold site of Hf, with 7 O at 1.93 to 2.15 Å.", "atoms_as_element_x_y_z_spin": ["Tc 0.00 0.00 0.00 1.61", "O 1.60 -1.06 0.21 0.08", "O 1.15 1.41 -0.73 0.11", "O 0.73 0.65 1.74 0.04", "O -1.51 1.07 0.91 0.04", "O -0.60 -1.43 -1.40 0.05", "O -1.07 0.96 -1.56 0.00", "O -1.03 -1.51 1.14 0.03"]}, "spin_on_all_atoms_by_element": {"HSE06": {"Hf": 0.02, "O": 0.37, "Tc": 1.61}, "DD-PBE0": {"Hf": 0.02, "O": 0.38, "Tc": 1.6}, "r²SCAN": {"Hf": 0.03, "O": 0.41, "Tc": 1.56}, "PBEsol": {"Hf": 0.04, "O": 0.5, "Tc": 1.45}}, "isotopes": {"⁹⁹Tc": {"I": "9/2", "γ/2π_MHz/T": 9.629, "Q_barn": -0.129, "natural_abundance_percent": 0.0, "tests_on_radicals": {"with pure d spin": {"all_electron_a_in_HSE06_MHz": -621, "VASP's_error_percent": {"HSE06": 1, "r²SCAN": 2, "PBEsol": 0}}}}, "¹⁷O": {"I": "5/2", "γ/2π_MHz/T": -5.774, "Q_barn": -0.0256, "natural_abundance_percent": 0.038, "tests_on_radicals": {"with s-like spin": {"all_electron_a_in_HSE06_MHz": -275, "VASP's_error_percent": {"HSE06": 3, "r²SCAN": 15, "PBEsol": 6}}, "with pure p spin": {"all_electron_a_in_HSE06_MHz": -58.8, "VASP's_error_percent": {"HSE06": 5, "r²SCAN": 69, "PBEsol": 19}}, "VASP's_error_in_b_in_HSE06_percent": 2}}, "¹⁷⁷Hf": {"I": "7/2", "γ/2π_MHz/T": 1.728, "Q_barn": 3.37, "natural_abundance_percent": 18.6, "tests_on_radicals": {"with pure d spin": "none", "with s-like spin": {"all_electron_a_in_HSE06_MHz": 511, "VASP's_error_percent": {"HSE06": 10, "r²SCAN": 10, "PBEsol": 12}}, "VASP's_error_in_b_in_HSE06_percent": -7}}}, "about_the_shells": "No symmetry was imposed on the runs. The approximate point group has those of the crystal's operations that keep the nearby atoms within 0.07 Å (0.2 Å in a flexible network, if its bonds match), and the main spins and their couplings within 15%, in HSE06 or on a mesh if one was run. Spins and tensors are averaged over it, since the supercell and its k-point often have less symmetry than the defect. Where they split like nuclei by more than that, the group found is too low. A shell is the nuclei of one element that lie about as far from the defect's middle and whose principal values match within about 5% of the largest, by symmetry or by chance. Its values are their mean, and its place, neighbours and axis are those of one of them. Only the defect's own atoms, those with the most spin and the most strongly coupled are given, and none that lies nearly as close to the defect's image in the next cell. The values are for one frozen structure, whose spin can be gathered on fewer atoms than ESR finds. A real centre that hops or tunnels between like distortions shows their average, and one on another of the host's sites may differ.", "approximate_point_group": "C1", "shells": [{"nucleus": "⁹⁹Tc", "count": 1, "role": "the defect's own and the one with the most spin in HSE06", "place_Å": "0.00 0.00 0.00", "neighbours": "7 O at 1.93 to 2.15 Å", "spin_on_each_atom": {"HSE06": 1.611, "DD-PBE0": 1.596, "r²SCAN": 1.559, "PBEsol": 1.452}, "spin_in_its_sphere_in_HSE06": {"s": 0.007, "p": 0.009, "d": 1.537, "f": 0.001}, "isotropic_a_MHz": {"HSE06": -334, "DD-PBE0": -338, "r²SCAN": -313, "PBEsol": -222}, "core's_part_of_a_in_HSE06_MHz": -83.1, "axial_b_MHz": {"HSE06": 39.2, "DD-PBE0": 39.0, "r²SCAN": 35.4, "PBEsol": 37.0}, "principal_values_in_HSE06_MHz": [-410, -337, -256], "quadrupole_coupling_eQVzz/h_MHz": {"HSE06": -27.0, "DD-PBE0": -26.8, "r²SCAN": -25.4, "PBEsol": -25.9}, "η_in_HSE06": 0.65}, {"nucleus": "¹⁷O", "count": 1, "place_Å": "1.60 -1.06 0.21", "from_the_nearest_atom_with_the_most_spin_Å": 1.93, "neighbours": "1 Tc at 1.93 Å and 2 Hf at 2.14 to 2.20 Å", "spin_on_each_atom": {"HSE06": 0.082, "DD-PBE0": 0.083, "r²SCAN": 0.085, "PBEsol": 0.098}, "spin_in_its_sphere_in_HSE06": {"s": 0.001, "p": 0.051}, "isotropic_a_MHz": {"HSE06": -4.77, "DD-PBE0": -4.6, "r²SCAN": -7.66, "PBEsol": -3.04}, "core's_part_of_a_in_HSE06_MHz": 4.54, "axial_b_MHz": {"HSE06": -5.37, "DD-PBE0": -5.38, "r²SCAN": -5.26, "PBEsol": -5.52}, "principal_values_in_HSE06_MHz": [-15.5, 3.4, -2.21], "axis_of_b_in_HSE06": "0.54 0.84 -0.09", "quadrupole_coupling_eQVzz/h_MHz": {"HSE06": -4.34, "DD-PBE0": -4.27, "r²SCAN": -4.02, "PBEsol": -3.67}, "η_in_HSE06": 0.5}, {"nucleus": "¹⁷O", "count": 1, "place_Å": "1.15 1.41 -0.73", "from_the_nearest_atom_with_the_most_spin_Å": 1.97, "neighbours": "1 Tc at 1.97 Å and 2 Hf at 2.11 to 2.15 Å", "spin_on_each_atom": {"HSE06": 0.111, "DD-PBE0": 0.113, "r²SCAN": 0.12, "PBEsol": 0.134}, "spin_in_its_sphere_in_HSE06": {"s": 0.001, "p": 0.072}, "isotropic_a_MHz": {"HSE06": -2.22, "DD-PBE0": -1.99, "r²SCAN": -6.65, "PBEsol": -0.15}, "core's_part_of_a_in_HSE06_MHz": 6.42, "axial_b_MHz": {"HSE06": -6.61, "DD-PBE0": -6.64, "r²SCAN": -6.45, "PBEsol": -6.73}, "principal_values_in_HSE06_MHz": [-15.4, 8.7, 0.07], "axis_of_b_in_HSE06": "-0.47 0.59 0.66", "quadrupole_coupling_eQVzz/h_MHz": {"HSE06": -5.03, "DD-PBE0": -4.95, "r²SCAN": -4.74, "PBEsol": -4.36}, "η_in_HSE06": 0.13}, {"nucleus": "¹⁷⁷Hf", "count": 1, "place_Å": "0.44 2.13 -2.63", "from_the_nearest_atom_with_the_most_spin_Å": 3.41, "neighbours": "7 O at 2.03 to 2.24 Å", "spin_on_each_atom": {"HSE06": 0.004, "DD-PBE0": 0.004, "r²SCAN": 0.004, "PBEsol": 0.006}, "spin_in_its_sphere_in_HSE06": {"p": 0.001, "d": 0.002}, "isotropic_a_MHz": {"HSE06": 8.56, "DD-PBE0": 8.71, "r²SCAN": 8.72, "PBEsol": 9.74}, "axial_b_MHz": {"HSE06": 0.62, "DD-PBE0": 0.63, "r²SCAN": 0.62, "PBEsol": 0.76}, "principal_values_in_HSE06_MHz": [9.8, 8.15, 7.74], "axis_of_b_in_HSE06": "-0.04 -0.56 0.82"}, {"nucleus": "¹⁷O", "count": 1, "place_Å": "-1.07 0.96 -1.56", "from_the_nearest_atom_with_the_most_spin_Å": 2.13, "neighbours": "1 Tc at 2.13 Å, 3 Hf at 2.19 to 2.27 Å and 2 O at 2.42 to 2.44 Å", "spin_on_each_atom": {"HSE06": -0.004, "DD-PBE0": -0.002, "r²SCAN": 0.001, "PBEsol": 0.012}, "spin_in_its_sphere_in_HSE06": {"s": -0.001, "p": -0.017}, "isotropic_a_MHz": {"HSE06": 2.08, "DD-PBE0": 1.89, "r²SCAN": 0.46, "PBEsol": 0.86}, "core's_part_of_a_in_HSE06_MHz": -1.25, "axial_b_MHz": {"HSE06": 3.43, "DD-PBE0": 3.31, "r²SCAN": 3.04, "PBEsol": 2.43}, "principal_values_in_HSE06_MHz": [8.95, -2.46, -0.25], "axis_of_b_in_HSE06": "0.42 -0.48 0.77", "quadrupole_coupling_eQVzz/h_MHz": {"HSE06": -4.33, "DD-PBE0": -4.29, "r²SCAN": -4.19, "PBEsol": -3.94}, "η_in_HSE06": 0.17}, {"nucleus": "¹⁷O", "count": 1, "place_Å": "0.73 0.65 1.74", "from_the_nearest_atom_with_the_most_spin_Å": 1.99, "neighbours": "1 Tc at 1.99 Å and 2 Hf at 2.09 Å", "spin_on_each_atom": {"HSE06": 0.035, "DD-PBE0": 0.037, "r²SCAN": 0.039, "PBEsol": 0.046}, "spin_in_its_sphere_in_HSE06": {"s": 0.001, "p": 0.016}, "isotropic_a_MHz": {"HSE06": -2.53, "DD-PBE0": -2.52, "r²SCAN": -4.37, "PBEsol": -2.14}, "core's_part_of_a_in_HSE06_MHz": 1.47, "axial_b_MHz": {"HSE06": -3.06, "DD-PBE0": -3.05, "r²SCAN": -2.85, "PBEsol": -2.93}, "principal_values_in_HSE06_MHz": [-8.66, 2.5, -1.43], "axis_of_b_in_HSE06": "0.70 0.68 -0.21", "quadrupole_coupling_eQVzz/h_MHz": {"HSE06": -4.25, "DD-PBE0": -4.2, "r²SCAN": -3.99, "PBEsol": -3.72}, "η_in_HSE06": 0.45}, {"nucleus": "¹⁷O", "count": 1, "place_Å": "-0.60 -1.43 -1.40", "from_the_nearest_atom_with_the_most_spin_Å": 2.08, "neighbours": "1 Tc at 2.08 Å and 3 Hf at 2.19 to 2.29 Å", "spin_on_each_atom": {"HSE06": 0.049, "DD-PBE0": 0.051, "r²SCAN": 0.054, "PBEsol": 0.065}, "spin_in_its_sphere_in_HSE06": {"p": 0.024}, "isotropic_a_MHz": {"HSE06": -2.02, "DD-PBE0": -2.0, "r²SCAN": -4.79, "PBEsol": -1.35}, "core's_part_of_a_in_HSE06_MHz": 2.2, "axial_b_MHz": {"HSE06": 3.25, "DD-PBE0": 3.23, "r²SCAN": 3.14, "PBEsol": 3.08}, "principal_values_in_HSE06_MHz": [-7.91, 4.48, -2.64], "quadrupole_coupling_eQVzz/h_MHz": {"HSE06": -3.93, "DD-PBE0": -3.89, "r²SCAN": -3.75, "PBEsol": -3.52}, "η_in_HSE06": 0.31}, {"nucleus": "¹⁷O", "count": 1, "place_Å": "-1.51 1.07 0.91", "from_the_nearest_atom_with_the_most_spin_Å": 2.06, "neighbours": "1 Tc at 2.06 Å and 3 Hf at 2.17 to 2.28 Å", "spin_on_each_atom": {"HSE06": 0.038, "DD-PBE0": 0.04, "r²SCAN": 0.043, "PBEsol": 0.054}, "spin_in_its_sphere_in_HSE06": {"p": 0.015}, "isotropic_a_MHz": {"HSE06": -1.44, "DD-PBE0": -1.44, "r²SCAN": -3.87, "PBEsol": -1.05}, "core's_part_of_a_in_HSE06_MHz": 1.47, "axial_b_MHz": {"HSE06": -3.2, "DD-PBE0": -3.19, "r²SCAN": -3.14, "PBEsol": -3.13}, "principal_values_in_HSE06_MHz": [-7.84, 4.91, -1.38], "quadrupole_coupling_eQVzz/h_MHz": {"HSE06": -4.19, "DD-PBE0": -4.16, "r²SCAN": -4.1, "PBEsol": -3.78}, "η_in_HSE06": 0.24}], "agreement_between_methods": {"about": "Each is against HSE06. The overlap is 1 − Σ|s − s′|/Σ(|s| + |s′|) over all atoms, and is 1 where their spins are the same. The counts and the mean are over the shells above that have a principal value of 5 MHz or more in HSE06, and the mean is of the changes' sizes, in the principal value whose axis lies nearest to that of HSE06's largest. DD-PBE0 has nearly HSE06's share of exact exchange in this host, so their agreement is little test.", "DD-PBE0": {"overlap_of_the_atoms'_spins": 0.99, "shells_with_the_same_sign_of_a": "8 of 8", "same_strongest_shell": true, "mean_change_in_the_largest_principal_value_percent": 1}, "r²SCAN": {"overlap_of_the_atoms'_spins": 0.97, "shells_with_the_same_sign_of_a": "8 of 8", "same_strongest_shell": true, "mean_change_in_the_largest_principal_value_percent": 20}, "PBEsol": {"overlap_of_the_atoms'_spins": 0.92, "shells_with_the_same_sign_of_a": "8 of 8", "same_strongest_shell": true, "mean_change_in_the_largest_principal_value_percent": 15}}, "host_crystal": {"space_group": "P2_1/c", "primitive_cell_Å": ["5.1136 0.0000 -0.0068", "0.0000 5.1816 0.0000", "-0.8647 0.0000 5.2237"], "supercell_matrix": [[-1, 2, -1], [1, 2, 1], [2, -1, -1]], "nearest_image_Å": 12.4}, "run_times": ["a rough start in PBEsol or PBEsol+U, an HSE06 relaxation, and the couplings in HSE06 and then in the three other methods, in VASP (144 atoms): 10,079 s on 16 vCPUs (AMD EPYC)."]}